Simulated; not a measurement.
{"formula": "La2As4O9", "space_group": "P-1", "property": "point defect", "of": {"defect": "O vacancy", "site": ["O", "2i", 0.1456, 0.6038, 0.6434]}, "method": {"name": "DD-RSH-CAM supercell at one k-point, with the atoms held where r²SCAN left them after a search in PBEsol, and corrected for its size", "program": "VASP 6.6.1, with our DFT code for the band gap and the permittivities, and pydefect 0.10.1 for the correction", "known_error": "Seven anion vacancies' levels were 0.2 eV from measured ones on average."}, "notes": ["Only the nearest neighbours are listed, so longer bonds may be left out.", "In our tests on nine oxides of Zn, Cd or main-group metals, DD-RSH-CAM's gap was always wider than the measured one, by 0.7 eV on average. So this gap may be too wide, and levels may lie nearer one edge or both than is given.", "The remaining notes are on the crystal's structure and ground state.", "The gap in r²SCAN is typically 20 to 30% too narrow, by our tests."], "caution": "Some of these results are doubtful; see the notes after them.", "values": {"host_band_gap_eV": 5.87, "stable_charges": [2, 0, -1, -2], "further_charges_may_be_stable": true, "transition_levels": [{"charges": "+2/0", "above_valence_band_eV": 3.07, "below_conduction_band_eV": 2.8}, {"charges": "0/-1", "above_valence_band_eV": 4.42, "below_conduction_band_eV": 1.45}, {"charges": "-1/-2", "above_valence_band_eV": 4.74, "below_conduction_band_eV": 1.13}]}, "structure": {"cell": {"a": 7.022, "b": 7.819, "c": 9.796, "alpha": 96.16, "beta": 104.29, "gamma": 104.54}, "sites": [["La", "2i", 0.2165, 0.0326, 0.4014], ["La", "2i", 0.2465, 0.557, 0.3801], ["As", "2i", 0.1723, 0.2794, 0.0606], ["As", "2i", 0.2548, 0.4228, 0.7125], ["As", "2i", 0.3083, 0.8464, 0.7041], ["As", "2i", 0.3177, 0.7373, 0.0811], ["O", "2i", 0.0104, 0.279, 0.6725], ["O", "2i", 0.1028, 0.8073, -0.0117], ["O", "2i", 0.1273, 0.9484, 0.6279], ["O", "2i", 0.1456, 0.6038, 0.6434], ["O", "2i", 0.1816, 0.5162, 0.1109], ["O", "2i", 0.2227, 0.253, 0.2385], ["O", "2i", 0.3424, 0.369, 0.5624], ["O", "2i", 0.3569, 0.8329, 0.2565], ["O", "2i", 0.4087, 0.8344, 0.5539]], "relaxed_in": "r²SCAN", "starting_structure": "a guess, made by putting other elements into another crystal's structure, and relaxing or resizing it with learned potentials"}, "ground_state": {"method": "r²SCAN", "program": "our DFT code", "energy_above_hull_meV_per_atom": 4, "magnetic_order": "none"}, "notes_on_the_results": {"notes": ["Charges from +2 to −2 were calculated, in a supercell of 90 atoms whose images lie 11.3 Å apart. There, at one mean-value k-point, away from Γ, VASP relaxed 17 defect structures with PBEsol, and then, with r²SCAN, the best at each charge that the defect held. A relaxation stops, often at its first step in the second functional, once it is predicted to gain under 4 meV more in the first or 8 meV in the second, and that gain is counted. One that runs out of steps may have up to 50 meV left. The size correction (after Kumagai and Oba) uses a static permittivity taken as 10.0 to 16.6 by axis. In our DFT code's perturbation theory with r²SCAN a polar vibration is too near zero in frequency to fix the permittivity, and that vibration is taken as real and very soft. Of three sites it is on the one that is lowest at a charge of +2, by 0.81 and 1.04 eV in PBEsol. Its other charges were started only there, and on another site its levels may differ. Of the nine sites that O has, only three were calculated.", "VASP then ran DD-RSH-CAM on five of the defect's structures and on the perfect cell, with the atoms held. Those are the states that were stable in r²SCAN or might become so, and the hybrid hasn't tested any other charge. The valence-band top is the perfect cell's highest level, moved by r²SCAN's step from its k-point to the true top, and the gap of 5.9 eV is DD-RSH-CAM's by our DFT code. DD-RSH-CAM's share of exact exchange falls from 100% at short range to 27% at long range, which is the inverse of the crystal's electronic permittivity, and is half way between at 0.4 Å.", "As the Fermi level rises through the gap, the defect's charge goes from +2 to 0, then −1, then −2. (+2/0) lies 3.07 eV above the valence-band top and 2.80 eV below the conduction-band bottom. It takes more than one electron at once, but there the charge +1 lies 0.05 eV higher, so near that a negative U isn't shown. (0/−1) lies 4.42 eV above the valence-band top and 1.45 eV below the conduction-band bottom. (−1/−2) lies 4.74 eV above the valence-band top and 1.13 eV below the conduction-band bottom.", "Counting from the valence-band top, the study from r²SCAN's energies, in HSE06's gap of 4.7 eV, has (+2/0) at 2.11 eV; (0/−1) at 3.54 eV; (−1/−2) at 3.65 eV. That puts (+2/0) 2.55 eV, (0/−1) 1.13 eV and (−1/−2) 1.02 eV below HSE06's conduction-band bottom.", "At a charge of +2, one As atom nearby moves 1.1 Å away from the site, and then has 3 O at 1.72 to 2.03 Å. At a charge of 0, its 2 nearest As (at first 1.89 Å away) move about 0.15 Å inwards. At a charge of −1, with one unpaired electron and 66% of the atoms' spin on two As, its 2 nearest As (at first 1.89 Å away) move by up to 0.1 Å outwards and 0.3 Å inwards. At a charge of −2, one O atom nearby moves 1.0 Å, and then has 2 As at 1.81 Å, while one other O atom moves 0.8 Å away from the site.", "At a charge of −2, DD-RSH-CAM leaves a force of 1.2 eV/Å, net of any in the perfect cell, on an atom, so that state might gain up to some tenths of an eV by relaxing.", "The remaining notes are on the crystal's structure and ground state.", "Learned potentials relaxed some other structures of this formula and put them higher, and DFT didn't calculate them, so one may still be lower."]}, "run_times": {"this_property": ["Our DFT code, r²SCAN DFPT permittivity and Born charges with their ground state (30 atoms, 24 k-points, further k-points of its own for the field's response): 49 s on 16 vCPUs (Intel Xeon).", "Our DFT code, RPA@r²SCAN dielectric matrix at one q-point with its ground state (30 atoms, 2 k-points, 2,070 empty bands, 150 eV screening cutoff): 2.2 min on 16 vCPUs (Intel Xeon).", "Our DFT code, DD-RSH-CAM single point (30 atoms, 12 k-points): 2.4 min on 16 vCPUs (AMD EPYC).", "Our DFT code, DD-RSH-CAM's screened stand-in single point with band energies (30 atoms, 12 k-points, bands at 3 k-points): 3.6 min on 16 vCPUs (AMD EPYC).", "Our DFT code, r²SCAN single point (30 atoms, 24 k-points): 8 s on 16 vCPUs (AMD EPYC).", "Our DFT code, HSE06 single point with band energies (30 atoms, 12 k-points, bands at 3 k-points): 4.8 min on 16 vCPUs (AMD EPYC).", "Our DFT code, r²SCAN single point with band energies (30 atoms, 48 k-points, bands at 4 k-points): 14 s on 16 vCPUs (AMD EPYC).", "Our DFT code, r²SCAN DFPT Γ-point phonons, permittivity and Born charges with their ground state (30 atoms, 24 k-points, further k-points of its own for the field's response): 1.9 min on 16 vCPUs (AMD EPYC).", "pydefect, finite-size charge corrections, 20 runs: 2 to 4 s each on 4 vCPUs, summing to 46 s.", "Its runs, timed or not, include those on the perfect crystal, and the semilocal search for the defect's structures."]}}